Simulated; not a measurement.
{"formula": "AgScS2", "space_group": "R-3m", "property": "band gap", "method": {"name": "HSE06, without phonons or spin–orbit coupling, but for the values that name the coupling", "program": "dft", "known_error": "In our tests on 80 compounds of Cu or Ag, HSE06 missed the measured gap by 0.35 eV on average, and was usually too narrow."}, "notes": ["Coordinates of k are in the reciprocal axes of the conventional cell."], "caution": "The crystal's structure or ground state is in some doubt; see the notes after the results.", "structure": {"cell": {"a": 3.775, "c": 22.363}, "sites": [["Ag", "3a", 0, 0, 0], ["Sc", "3b", 0, 0, 0.5], ["S", "6c", 0, 0, 0.105]], "relaxed_in": "r²SCAN", "starting_structure": "a calculated one from the Alexandria database"}, "values": {"band_gap_eV": 2.45, "gap_type": "indirect", "valence_top_at": "zone-boundary point k = (0, 0, 1.5)", "conduction_bottom_at": "Γ", "least_direct_gap_eV": 2.88, "least_direct_gap_at": "Γ", "band_gap_with_spin_orbit_eV": 2.41}, "ground_state": {"method": "r²SCAN", "program": "dft", "energy_above_hull_meV_per_atom": 21, "band_gap_eV": 1.69, "magnetic_order": "none"}, "notes_on_the_results": {"notes": ["The gap with spin–orbit coupling is HSE06's, less the 0.04 eV that the coupling takes from the gap in r²SCAN on this structure.", "The remaining notes are on the crystal's structure and ground state.", "The crystal lies 21 meV per atom above another structure of this formula, one from Alexandria in space group C2."]}, "run_times": {"this_property": ["HSE06 single point with band energies (4 atoms, 100 k-points, bands at 3 k-points): 10 s on 16 vCPUs (AMD EPYC).", "r²SCAN+SOC single point with band energies (4 atoms, 100 k-points, with a search for the band edges over many further k-points): 6 s on 16 vCPUs (AMD EPYC).", "Together these used 4.3 vCPU-minutes.", "Of these, the runs added for a study of the band edges with spin–orbit coupling (methods run: r²SCAN+SOC) used 96 vCPU-seconds.", "A calculation may also rest on runs that weren't added for it."]}}